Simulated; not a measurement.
{"formula": "Ni2HfSn", "space_group": "P6_3/mmc", "property": "electric field gradients and quadrupole couplings", "method": {"name": "r²SCAN", "program": "our DFT code", "known_error": "In our tests on 74 crystals, 83 quadrupole couplings of various elements lay typically 10% from the measured ones, and within 25% four times in five, though small ones can be far off."}, "notes": ["The gradients are for atoms at rest. Vzz is the tensor's principal value of largest size. A coupling is the size of eQVzz/h, for the isotope's tabulated quadrupole moment Q (Stone, IAEA, INDC(NDS)-0833, 2021).", "Spin–orbit coupling is left out, which can move the gradients at and beside Hf and Sn. In our tests it moved some heavy elements' by next to nothing, and Bi's in Bi₂Se₃ by over half.", "The gradient at Ni is less sure than the known error says. In our repeats of gradients over 0.3 × 10²¹ V/m² that passed our other checks, our DFT code's and VASP's sizes differed by over a quarter at 17 of 48 sites of Ni and 12 of 44 of Ir, against 4% of all others."], "caution": "Some of these results are doubtful; see the notes after them.", "structure": {"cell": {"a": 4.228, "c": 8.051}, "sites": [["Ni", "4f", "1/3", "2/3", 0.5915], ["Hf", "2c", "1/3", "2/3", 0.25], ["Sn", "2a", 0, 0, 0]], "relaxed_in": "r²SCAN", "starting_structure": "a calculated one from the Open Quantum Materials Database"}, "values": {"sites": {"Ni": {"Vzz_1e21_V_per_m2": -2.63, "asymmetry": 0.0, "isotope": "61Ni", "quadrupole_coupling_size_MHz": 10.3, "highest_NQR_line_MHz": 5.15}, "Hf": {"Vzz_1e21_V_per_m2": -13.1, "asymmetry": 0.0, "Vzz_axis": "along c (towards a neighbouring Ni)", "isotope": "177Hf", "quadrupole_coupling_size_MHz": 1070, "highest_NQR_line_MHz": 229}, "Sn": {"Vzz_1e21_V_per_m2": 18.6, "asymmetry": 0.0}}}, "ground_state": {"method": "r²SCAN", "program": "our DFT code", "energy_above_hull_meV_per_atom": 46, "magnetic_order": "none"}, "notes_on_the_results": {"notes": ["At Ni and Sn, a coarser mesh of k-points may change the gradient by up to a quarter, or by 0.04 × 10²¹ V/m² where it is small.", "The remaining notes are on the crystal's structure and ground state.", "An estimate puts this formula's other structure higher. It rests on a stored DFT result in VASP's r²SCAN, shifted by a fit to the scale of our DFT code's r²SCAN. Only the shift depends on a structure that a learned potential relaxed."]}, "run_times": {"this_property": ["Our DFT code, r²SCAN single point with electric field gradients (8 atoms, 3,610 k-points): 26 s on 16 vCPUs (Intel Xeon).", "Our DFT code, r²SCAN single point with electric field gradients (8 atoms, 1,800 k-points): 38 s on 4 vCPUs (Intel Xeon).", "Together these used 9.5 vCPU-minutes."]}}